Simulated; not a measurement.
{"material": "ZnO with Ca on 41.7% of the cation sites, stress-free", "wanted": "its permittivity, stiffness and piezoelectric constants", "series": ["ZnO with 20 X on cation sites, in a cell of 48 formula units, stress-free: the element X changes", "ZnO with n Ca on cation sites, in a cell of 48 formula units, stress-free: the number n changes"], "method": "Plane-wave PAW DFT in our DFT code, at 0 K, in a neutral periodic cell of 48 formula units, Zn28Ca20O48, with a smooth cutoff centred at 570 eV (510 in HSE06). Structures were searched with the learned potential PET-MAD, and relaxed on the forces of r²SCAN+rVV10. The cations are in one fixed quasi-random arrangement. The cell's a and c are relaxed, and it keeps its hexagonal shape. Values in r²SCAN, PBEsol, LDA and HSE06 are each relaxed again in that functional, on its own lattice. Gaps are between the last filled and the first empty level on four k-points that include Γ, after a search for lower electronic states. Optical permittivities and Born charges are by perturbation theory, on k-points that our DFT code refines. The ions' harmonic response, the stiffness and the Berry phases are by finite differences on a shifted 2×2×2 k-mesh, and in HSE06 on those four points.", "definitions": "Permittivities are relative and at fixed strain, stiffnesses are at fixed field, and piezoelectric constants are the proper ones. All are those of one domain, with no part from moving walls, hopping defects or a change of phase. Axis 3 is c, from a cation to the anion that it bonds along c, and the tensors are averaged about it. d33f = e33/C33 and e31f = e31 − e33·C13/C33 are a clamped film's, kt² = e33²/(e33² + ε₀·ε33·C33), and the sound speed is the longitudinal one at open circuit. The effective polar frequency is that at which one vibration with all the Born charges' strength would give the ions' part of the permittivity. The shifts are means along axis 3, for a field or a strain along it, and linearity is tested only there. Coordinations are Hoppe's effective ones.", "known_errors": ["Mean errors of r²SCAN+rVV10 against measurements at room temperature, with marks that were set beforehand: undoped wurtzites' stiffness, 5% on 15 values (mark 10%); undoped wurtzites' piezoelectric constants, 17% on 6 values (mark 20%); undoped wurtzites' static permittivity, 8% on 5 values (mark 15%); d33 in wurtzite alloys other than AlScN, 57% on 4 values (mark 30%), which misses; their gain in d33, 37% on 6 changes with doping (mark 50%); wurtzites' optical permittivity, 12% on 11 values (mark 10%) and 37% on 5 changes with doping (mark 50%), which misses.", "For ZnO and its alloys alone, the sizes were off by these amounts: static permittivity +12 to +18% (2 values); constants e +9 to +43% (3 values); constants d +71 to +122% (2 values); stiffness −19 to +14% (5 values); optical permittivity +13 to +20% (7 values).", "Most alloys' measured values are films' or resonators', and laboratories differ by up to about half, so that error may not all be the method's. Strained films, GaN's piezoelectric constants and hosts other than AlN, GaN and ZnO weren't checked against measurements.", "Against denser k-meshes, in three alloys, the semilocal permittivities, stiffnesses and e33 moved by 0.2% at most, and the shears' e by under 2%.", "In 8 polar cells VASP, along our DFT code's patterns of shifts, differed on average by 12.6% in the ions' part of ε33, 1.2% in e33 and 0.3% in C33.", "In 12 nitride alloys, the standard deviation between two or three quasi-random arrangements was 0 to 8% in e33, 1 to 12% in d33f and 0 to 5% in ε33."], "doubts": ["Some of these results are doubtful; see the notes after them."], "phases": {"wurtzite": {"static_permittivity_33": {"r²SCAN+rVV10": 12.71, "r²SCAN": 12.17, "PBEsol": 11.82, "LDA": 12.39, "HSE06": 10.6}, "static_permittivity_11": {"r²SCAN+rVV10": 8.43, "r²SCAN": 8.57, "PBEsol": 9.03, "LDA": 8.57, "HSE06": 8.2}, "optical_permittivity_33": {"r²SCAN+rVV10": 3.74, "r²SCAN": 3.7, "PBEsol": 4.11, "LDA": 4.08, "HSE06": 3.39}, "optical_permittivity_11": {"r²SCAN+rVV10": 3.76, "r²SCAN": 3.72, "PBEsol": 4.11, "LDA": 4.09, "HSE06": 3.39}, "e33_C_per_m2": {"r²SCAN+rVV10": 2.35, "r²SCAN": 2.28, "PBEsol": 2.1, "LDA": 2.42, "HSE06": 1.98}, "e31_C_per_m2": {"r²SCAN+rVV10": -0.64, "r²SCAN": -0.63, "PBEsol": -0.6, "LDA": -0.66, "HSE06": -0.57}, "e15_C_per_m2": {"r²SCAN+rVV10": -0.32, "r²SCAN": -0.33, "PBEsol": -0.36, "LDA": -0.34, "HSE06": -0.33}, "d33_pm_per_V": {"r²SCAN+rVV10": 97.9, "r²SCAN": 111.4, "PBEsol": 105.6, "LDA": 139.9, "HSE06": 77.2}, "d31_pm_per_V": {"r²SCAN+rVV10": -37.0, "r²SCAN": -42.6, "PBEsol": -41.3, "LDA": -53.2, "HSE06": -30.0}, "d15_pm_per_V": {"r²SCAN+rVV10": -8.0, "r²SCAN": -8.6, "PBEsol": -10.5, "LDA": -9.0, "HSE06": -8.7}, "d33f_pm_per_V": {"r²SCAN+rVV10": 24.63, "r²SCAN": 24.78, "PBEsol": 22.91, "LDA": 25.52, "HSE06": 20.6}, "e31f_C_per_m2": {"r²SCAN+rVV10": -2.97, "r²SCAN": -2.95, "PBEsol": -2.7, "LDA": -3.27, "HSE06": -2.44}, "thickness_coupling_kt2_percent": {"r²SCAN+rVV10": 33.9, "r²SCAN": 34.4, "PBEsol": 31.5, "LDA": 36.0, "HSE06": 30.3}, "C33_GPa": {"r²SCAN+rVV10": 95, "r²SCAN": 92, "PBEsol": 92, "LDA": 95, "HSE06": 96}, "C11_GPa": {"r²SCAN+rVV10": 155, "r²SCAN": 153, "PBEsol": 149, "LDA": 164, "HSE06": 154}, "C12_GPa": {"r²SCAN+rVV10": 113, "r²SCAN": 106, "PBEsol": 101, "LDA": 117, "HSE06": 98}, "C13_GPa": {"r²SCAN+rVV10": 94, "r²SCAN": 93, "PBEsol": 92, "LDA": 102, "HSE06": 91}, "C44_GPa": {"r²SCAN+rVV10": 40, "r²SCAN": 38, "PBEsol": 34, "LDA": 38, "HSE06": 38}, "sound_speed_along_c_km_per_s": {"r²SCAN+rVV10": 5.76, "r²SCAN": 5.71, "PBEsol": 5.57, "LDA": 5.74, "HSE06": 5.7}, "gap_eV": {"r²SCAN+rVV10": 2.23, "r²SCAN": 2.27, "PBEsol": 1.79, "LDA": 1.87, "HSE06": 3.42}, "lattice_constants_A": {"r²SCAN+rVV10": [3.512, 5.069], "r²SCAN": [3.509, 5.141], "PBEsol": [3.48, 5.191], "LDA": [3.456, 5.045], "HSE06": [3.495, 5.248]}, "what_explains_them_in_r²SCAN+rVV10": {"c_over_a": 1.443, "mean_u": 0.4183, "least_and_most_buckling_of_a_column_A": [0.13, 0.59], "volume_per_cation_site_A3": 27.07, "density_g_per_cm3": 4.345, "by_element": {"Zn": {"coordination": 3.9, "bond_A": 1.992, "bader_charge_e": 1.26, "born_charge_11_33_e": [2.05, 2.0], "shift_against_O_pm_per_MV_per_cm": 0.5, "shift_against_O_pm_per_percent_of_strain": 1.7}, "Ca": {"coordination": 4.2, "bond_A": 2.234, "bader_charge_e": 1.53, "born_charge_11_33_e": [2.2, 2.33], "shift_against_O_pm_per_MV_per_cm": 0.78, "shift_against_O_pm_per_percent_of_strain": 2.72}, "O": {"coordination": 3.7, "bond_A": 2.06, "bader_charge_e": -1.37, "born_charge_11_33_e": [-2.11, -2.14]}}, "largest_shear_stress_that_the_held_shape_leaves_GPa": 0.3, "effective_polar_frequency_11_33_per_cm": [379, 278], "ions'_part_of_the_permittivity_33": {"linear": 8.97, "between fields of ±1 MV/cm": 8.99}, "with_the_ions_clamped": {"e33_C_per_m2": -0.39, "C33_GPa": 212}, "ions'_part_of_e33_C_per_m2": {"linear": 2.73, "between strains of ±0.5%": 2.73}}}}, "changes": {"from": "ZnO, stress-free", "the wurtzite phase's static permittivity along c": {"r²SCAN+rVV10": 3.19, "r²SCAN": 2.52, "PBEsol": 0.96, "LDA": 2.28, "HSE06": 1.56, "methods_agree_on_the_sign": "yes"}, "the wurtzite phase's e33, in C/m²": {"r²SCAN+rVV10": 1.02, "r²SCAN": 1.02, "PBEsol": 0.85, "LDA": 1.1, "HSE06": 0.82, "methods_agree_on_the_sign": "yes"}, "the wurtzite phase's d33 with its plane clamped, in pm/V": {"r²SCAN+rVV10": 18.68, "r²SCAN": 19.07, "PBEsol": 17.16, "LDA": 20.01, "HSE06": 15.3, "methods_agree_on_the_sign": "yes"}, "the wurtzite phase's thickness coupling kt², in %": {"r²SCAN+rVV10": 25.3, "r²SCAN": 26.6, "PBEsol": 24.6, "LDA": 28.5, "HSE06": 23.2, "methods_agree_on_the_sign": "yes"}, "the wurtzite phase's C33, in GPa": {"r²SCAN+rVV10": -128, "r²SCAN": -129, "PBEsol": -125, "LDA": -144, "HSE06": -123, "methods_agree_on_the_sign": "yes"}}, "r²SCAN+rVV10_structure_of_the_wurtzite_phase": {"cell_A": [[10.536, 0.0, 0.0], [0.0, 12.166, 0.0], [0.0, 0.0, 10.137]], "fractional_positions": {"Zn": "0.0011 0.0077 0.9940; 0.1703 0.2362 0.9978; 0.9891 0.0092 0.5088; 0.1438 0.2545 0.5092; 0.9929 0.1687 0.7612; 0.1603 0.4092 0.7613; 0.9902 0.6659 0.2629; 0.1571 0.9242 0.2606; 0.9902 0.4920 0.5210; 0.9953 0.6678 0.7415; 0.1598 0.9245 0.7492; 0.3374 0.1748 0.2729; 0.5021 0.4084 0.2713; 0.5176 0.2457 0.5106; 0.4978 0.7530 0.0079; 0.5195 0.9249 0.2589; 0.5041 0.9116 0.7516; 0.8346 0.2518 0.9988; 0.6828 0.0023 0.5193; 0.8348 0.2475 0.5187; 0.6778 0.1639 0.7573; 0.8294 0.4125 0.7487; 0.6599 0.4934 0.0001; 0.8412 0.9067 0.2620; 0.6838 0.5029 0.5085; 0.8296 0.7427 0.5121; 0.6686 0.6679 0.7624; 0.8470 0.9183 0.7387", "Ca": "0.0040 0.1524 0.2426; 0.1575 0.4064 0.2300; 0.9887 0.4933 0.9727; 0.1467 0.7685 0.0098; 0.1426 0.7603 0.4865; 0.3364 0.0022 0.0123; 0.5022 0.2563 0.9960; 0.3385 0.0043 0.4800; 0.3256 0.1631 0.7260; 0.5133 0.4197 0.7227; 0.3369 0.5005 0.9921; 0.3313 0.6729 0.2450; 0.3209 0.4886 0.4887; 0.5202 0.7549 0.4906; 0.3268 0.6805 0.7415; 0.6810 0.9923 0.9789; 0.6720 0.1591 0.2525; 0.8307 0.4203 0.2598; 0.8336 0.7529 0.9786; 0.6730 0.6635 0.2262", "O": "0.9972 0.9778 0.1898; 0.1847 0.2285 0.1956; 0.9897 0.1678 0.4630; 0.1335 0.4070 0.4513; 0.0007 0.0111 0.7025; 0.1407 0.2565 0.7039; 0.9989 0.1697 0.9613; 0.1656 0.3959 0.9664; 0.9951 0.5194 0.1921; 0.1479 0.7611 0.2394; 0.9763 0.6481 0.4635; 0.1443 0.9409 0.4506; 0.9978 0.4963 0.7213; 0.1418 0.7656 0.7090; 0.0022 0.6648 0.9322; 0.1580 0.9385 0.9426; 0.3397 0.0027 0.2405; 0.4916 0.2512 0.2224; 0.3317 0.1928 0.4761; 0.5229 0.4104 0.4767; 0.3365 0.9766 0.7032; 0.5198 0.2368 0.7083; 0.3270 0.1709 0.9419; 0.5099 0.4255 0.9366; 0.3440 0.4900 0.2347; 0.5036 0.7700 0.2150; 0.3306 0.6726 0.4769; 0.5306 0.9337 0.4531; 0.3132 0.4944 0.7207; 0.5214 0.7529 0.7099; 0.3326 0.6826 0.9831; 0.5019 0.9029 0.9470; 0.6839 0.9819 0.2015; 0.8403 0.2523 0.1931; 0.6777 0.1633 0.4735; 0.8326 0.4072 0.4806; 0.6741 0.9981 0.7191; 0.8341 0.2496 0.7150; 0.6811 0.1694 0.9571; 0.8082 0.4064 0.9461; 0.6460 0.4846 0.1965; 0.8510 0.7559 0.1999; 0.6883 0.6533 0.4462; 0.8375 0.9104 0.4658; 0.6925 0.5168 0.7032; 0.8293 0.7526 0.7119; 0.6503 0.6584 0.9685; 0.8627 0.9229 0.9297"}}, "notes_on_the_results": {"doubts": ["The wurtzite phase's softest strain has a modulus of 21 GPa in r²SCAN+rVV10, 19 GPa in r²SCAN, 18 GPa in PBEsol, 16 GPa in LDA and 24 GPa in HSE06, so the constants d that involve it are uncertain."]}, "run_times": ["one phase's search with PET-MAD, and its r²SCAN+rVV10 relaxations in our DFT code, 2 runs (96 atoms): 131 to 395 s each on 8 vCPUs (AMD EPYC, Intel Xeon).", "r²SCAN+rVV10 relaxations and responses to fields and strains, for 1 phase, in our DFT code (96 atoms): 6,251 s on 16 vCPUs (Intel Xeon).", "the phases relaxed again in r²SCAN, in our DFT code, with steps from PET-MAD (96 atoms): 101 s on 8 vCPUs (Intel Xeon).", "r²SCAN relaxations and responses to fields and strains, for 1 phase, in our DFT code (96 atoms): 4,053 s on 16 vCPUs (Intel Xeon).", "the phases relaxed again in PBEsol, in our DFT code, with steps from PET-MAD (96 atoms): 92 s on 8 vCPUs (Intel Xeon).", "PBEsol relaxations and responses to fields and strains, for 1 phase, in our DFT code (96 atoms): 2,352 s on 16 vCPUs (AMD EPYC).", "the phases relaxed again in LDA, in our DFT code, with steps from PET-MAD (96 atoms): 119 s on 8 vCPUs (Intel Xeon).", "LDA relaxations and responses to fields and strains, for 1 phase, in our DFT code (96 atoms): 3,643 s on 16 vCPUs (Intel Xeon).", "HSE06 relaxations and responses to fields and strains, for 1 phase, in our DFT code (96 atoms): 16,784 s on 16 vCPUs (Intel Xeon)."]}